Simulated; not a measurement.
{"formula": "Sc3PdGaAl2Ge2", "space_group": "Amm2", "property": "relaxed structure and formation energy", "method": {"name": "r²SCAN", "program": "dft", "known_error": "On alloys and other crystals with few anions or none in our tests, it missed measured formation enthalpies by 0.05 eV per atom and volumes by 1.5% on average. Its competing phases and elements may have used any of our builds. Put on one zero, their energies agreed within 0.13 meV per atom in nine of ten, but about one magnetic run in fifty ended in another state."}, "notes": ["A learned potential took the relaxation's first steps, and DFT finished it. No distortion of lower symmetry was looked for, except any that an order of spins or orbitals brings, so the crystal may be unstable against one.", "The hull is built from a list of measured and predicted phases of these elements, in the same method. Most of those were relaxed by a learned potential and then loosely by DFT, which in a few left the potential's cell as it was.", "In our tests the cohesive energies of 22 transition metals missed by 0.4 eV per atom on average, and a compound carries its elements' errors in proportion.", "The states at the Fermi level are averaged over about 0.1 eV.", "A label such as Sc1 counts that element's sites, in the structure's order.", "Our list of phases has no other structure of this formula, so none was compared."], "structure": {"cell": {"a": 4.065, "b": 11.502, "c": 6.71}, "sites": [["Sc", "2a", 0, 0, 0], ["Sc", "4d", 0, 0.2074, 0.3691], ["Pd", "2a", 0, 0, 0.5846], ["Ga", "2b", 0.5, 0, 0.3382], ["Al", "4e", 0.5, 0.1188, 0.7013], ["Ge", "4e", 0.5, 0.1691, 0.0775]], "relaxed_in": "r²SCAN", "before_relaxation": {"source": "a calculated one from the Open Quantum Materials Database", "space_group": "Amm2", "cell": {"a": 4.08, "b": 11.573, "c": 6.759}, "sites": [["Sc", "2a", 0, 0, 0], ["Sc", "4d", 0, 0.2077, 0.3694], ["Pd", "2a", 0, 0, 0.5855], ["Ga", "2b", 0.5, 0, 0.3377], ["Al", "4e", 0.5, 0.1192, 0.7022], ["Ge", "4e", 0.5, 0.169, 0.0777]]}}, "values": {"formation_energy_eV_per_atom": -0.824, "energy_above_hull_meV_per_atom": 6, "cohesive_energy_eV_per_atom": 4.6, "band_gap_eV": 0.0, "states_at_fermi_level_per_eV_per_atom": 0.4, "unenhanced_sommerfeld_coefficient_mJ_per_K2_per_mol_of_atoms": 0.94, "density_g_per_cm3": 5.4, "volume_Å3_per_atom": 17.43, "magnetic_order": "none", "dimensions_of_bonding": 3, "is_polar": true, "nearest_neighbours_Å": {"Pd–Al": 2.57, "Al–Ge": 2.58, "Ga–Ge": 2.62, "Sc–Pd": 2.79}, "neighbours": {"Sc1": "1 Pd at 2.79 Å, 4 Ge at 2.86 Å, 2 Ga at 3.05 Å, 4 Al at 3.16 Å and 4 Sc (2 at 3.44 and 2 at 3.48 Å)", "Sc2": "1 Pd at 2.79 Å, 4 Ge (2 at 2.85 and 2 at 2.86 Å), 4 Al (2 at 3.07 and 2 at 3.18 Å), 2 Ga at 3.14 Å and 4 Sc (1 at 3.44, 1 at 3.48 and 2 at 3.50 Å)", "Pd": "4 Al at 2.57 Å, 2 Ga at 2.62 Å and 3 Sc at 2.79 Å", "Ga": "2 Ge at 2.62 Å, 2 Pd at 2.62 Å, 2 Al at 2.79 Å and 6 Sc (2 at 3.05 and 4 at 3.14 Å)", "Al": "2 Pd at 2.57 Å, 2 Ge at 2.58 and 2.59 Å, 1 Al at 2.73 Å, 1 Ga at 2.79 Å and 6 Sc (2 at 3.07, 2 at 3.16 and 2 at 3.18 Å)", "Ge": "2 Al at 2.58 and 2.59 Å, 1 Ga at 2.62 Å and 6 Sc (2 at 2.85 and 4 at 2.86 Å)"}, "shortest_distances_of_other_pairs_Å": {"Ge–Ge": 3.84}, "lowest_mixture_of_other_formulas": [{"formula": "Sc3PdAl3Ge2", "space_group": "P-62m", "share_of_atoms": 0.476, "formation_energy_eV_per_atom": -0.845, "structure_is_from": "OQMD"}, {"formula": "ScGe", "space_group": "Cmcm", "share_of_atoms": 0.233, "formation_energy_eV_per_atom": -0.895, "structure_is_from": "the Materials Project"}, {"formula": "Sc3PdGa5", "space_group": "P-62m", "share_of_atoms": 0.143, "formation_energy_eV_per_atom": -0.79, "structure_is_by_analogy": true}, {"formula": "Pd2Al3", "space_group": "P-3m1", "share_of_atoms": 0.106, "formation_energy_eV_per_atom": -0.804, "structure_is_from": "the Materials Project"}, {"formula": "ScGa3", "space_group": "Pm-3m", "share_of_atoms": 0.042, "formation_energy_eV_per_atom": -0.513, "structure_is_from": "the Materials Project"}], "energy_above_that_mixture_meV_per_atom": 6}, "notes_on_the_results": {"notes": ["The formation energy is relative to hcp Sc (ferromagnetic in r²SCAN, unlike the real metal; the moments lower that metal by about 40 meV per Sc atom), fcc Pd (ferromagnetic in r²SCAN, unlike the real metal; the moments lower that metal by about 10 meV per Pd atom), α-Ga, fcc Al and diamond Ge.", "No lower state came from starting with parallel or opposed spins."]}, "run_times": {"relaxation_and_ground_state": ["The learned potential PET-MAD, first guess at the structure, which DFT may not use (9 atoms): 15 s on 4 vCPUs (AMD EPYC).", "r²SCAN single point, 8 runs (9 atoms): from 11 s (224 k-points, light settings) to 28 s (224 k-points, spin-polarised, light settings) on 4 vCPUs (AMD EPYC), summing to 2.9 min.", "r²SCAN single point, 4 runs (spin-polarised, light settings): from 15 s (9 atoms, 224 k-points) to 28 s (18 atoms, 128 k-points) on 16 vCPUs, summing to 82 s.", "r²SCAN relaxation (9 atoms, 240 k-points, 4 steps): 14 s on 16 vCPUs (AMD EPYC).", "r²SCAN single point with band energies (9 atoms, 288 k-points, bands at 246 k-points): 12 s on 16 vCPUs (AMD EPYC).", "Together these used 41 vCPU-minutes."]}}